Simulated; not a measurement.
{"material": "amorphous SiO₂/largely crystalline HfO₂ with an oxide layer of 75% Ce and 25% Ac", "family": "dipole layers between amorphous silica and largely crystalline hafnia", "design": {"dopant": "Ac", "codopant": "Ce", "share": 75}, "added_cations_1e14_per_cm2": {"Ac": 1.81, "Ce": 5.44}, "method": "Learned potentials made this structure. NEP89 quenched the two films, and PET-MAD relaxed them, and then, with every mass set to 25 u, melted the middle of the stack at 5000 K, held it at 3200 K for 4.5 ps, cooled it to 1400 K in 9 ps and then to 100 K, and relaxed it. r²SCAN at 500 eV (PAW, Γ point, dipole correction) then relaxed it for up to 12 steps, towards 0.12 eV/Å. Atoms tagged 0 stayed where the potentials put them, and those tagged 2 moved as one body. The undoped stacks' and crystalline oxides' values were calculated beforehand in the DFT code, with the same PAW files. A threshold shift is the vacuum step of a blank, which is the same stack with a layer of HfO₂, less this stack's.", "check_against_measurements": "This method missed its check: for six elements, differences between mean shifts were 0.32 V off, where 0.25 was allowed and predicting no change gives 0.44. That supports a large change's direction, and not its size. The other quantities are unchecked. No measured shift was compared for Ac. No measured shift was compared for Ce.", "limits": "There is no silicon channel, gate metal or fixed charge, and the layer was put at the interface by hand. The potentials have no explicit long-range electrostatics. PET-MAD's energies favour large dipoles more than r²SCAN's do, so it probably exaggerates differences between layers. The slab's free faces can set its gap. The melt's height is fixed by an assumed volume for each oxide, which the added thickness mostly repeats.", "note": "This is one small glass. Its step scatters from glass to glass by 0.6 to 1.2 V, depending on the layer, so only the mean of many is a prediction. A state's shares are as the DFT code divides it among the atoms, and another division would give other shares.", "zero_of_the_shifts": "The blank only adds HfO₂ to HfO₂, which should shift nothing, yet its vacuum step lies 0.26 ± 0.05 V from that of the stack with no layer, for an unknown cause. So the zero of these shifts is unsure by about that much, and those from the blank were mostly more negative than the measured ones.", "threshold_shift_of_all_cells_V": {"mean": -0.595, "standard_error": 0.069, "cells": 121, "mean_from_the_stack_with_no_layer": -0.328}, "r2SCAN": {"vacuum_step_hafnia_less_silica_eV": -0.697, "slab_gap_eV": 1.154, "highest_filled_state_shares": {"Si": 0.0, "O": 0.9, "Hf": 0.04, "Ce": 0.06, "Ac": 0.0}, "lowest_empty_state_shares": {"Si": 0.0, "O": 0.03, "Hf": 0.0, "Ce": 0.97, "Ac": 0.0}, "threshold_shift_V": -1.325, "largest_force_left_eV_per_angstrom": 0.721, "dopants": {"Ac": {"effective_coordination_number": 4.96, "oxygen_bond_angstrom": 2.514, "share_of_its_oxygens_on_Si": 0.18, "share_of_its_oxygens_on_Hf": 0.36}, "Ce": {"effective_coordination_number": 4.59, "oxygen_bond_angstrom": 2.21, "share_of_its_oxygens_on_Si": 0.25, "share_of_its_oxygens_on_Hf": 0.61}}, "Si_O_Si_bridges": 44, "oxygens_on_one_Si": 8, "O_O_bonds": 0}, "structure_from_the_learned_potentials": {"cell_angstrom": [10.5, 10.5, 30.0], "elements": "Si O Si O Si O Si Si O O O Si O Si O O O Si O O O O Si O Si O O O O Si O O O O O O Si Si Si Si Si O O O O O Si O O O O O O O O O Si O O O Si Si O O O Si O Si O O Si Si O O Hf Hf O O Hf O Hf O O O O Hf Hf O Hf O Hf O O Hf O O O O O Hf O Hf O O O O Hf O O O O Hf O O Hf O O Hf Hf O O Hf O Hf Hf O Hf O O O Hf O O O Hf O O O O O O Hf Hf O O Ce Ce Ce O Ce O O O O O Ac Ce O O O Ac O O Ce O O O", "tags": "01010000111111011111110110011001001011101000011110000010000101001101001012122112212112211222111221112121111122121111221112221212122122122212122211111111111111111111111", "positions_angstrom": [[3.743, 9.258, 7.453], [1.407, 2.913, 11.889], [0.996, 9.025, 6.612], [3.588, 1.696, 11.02], [5.669, 6.847, 7.619], [3.729, 0.395, 7.666], [1.188, 6.043, 6.292], [9.689, 3.949, 6.061], [10.329, 10.021, 12.626], [4.114, 9.917, 18.743], [7.395, 3.694, 12.756], [8.692, 1.407, 9.502], [1.444, 7.391, 10.299], [1.626, 4.296, 11.067], [6.398, 7.084, 9.044], [6.591, 7.058, 13.088], [8.598, 2.85, 15.073], [7.688, 2.462, 13.863], [0.398, 4.515, 10.022], [4.488, 10.388, 15.129], [8.704, 5.497, 16.207], [3.156, 4.17, 10.387], [3.985, 4.706, 6.414], [7.741, 9.465, 12.638], [2.726, 2.025, 12.391], [5.349, 4.508, 5.488], [6.988, 3.467, 7.321], [8.392, 2.832, 10.314], [2.199, 0.57, 12.903], [10.188, 5.199, 8.726], [9.614, 4.097, 7.688], [8.943, 0.272, 10.596], [8.946, 6.193, 9.011], [3.477, 3.138, 6.652], [1.656, 5.573, 12.093], [4.702, 2.614, 8.734], [5.748, 0.81, 15.457], [7.938, 7.843, 12.682], [4.256, 2.934, 10.239], [4.295, 1.884, 7.349], [7.257, 3.648, 11.134], [2.595, 9.152, 6.304], [4.532, 5.652, 7.664], [8.241, 4.316, 5.355], [0.747, 9.041, 8.222], [3.769, 7.038, 11.666], [2.172, 7.081, 11.732], [8.206, 7.548, 11.073], [9.116, 7.491, 13.718], [8.18, 1.117, 6.317], [0.695, 7.567, 5.945], [9.844, 1.242, 8.326], [0.072, 10.287, 6.123], [0.232, 5.026, 5.474], [1.607, 9.922, 10.598], [2.716, 5.594, 5.888], [6.854, 4.629, 6.17], [5.634, 1.477, 6.537], [7.288, 1.22, 8.728], [5.659, 3.316, 10.971], [9.772, 1.103, 6.675], [8.845, 0.044, 12.208], [5.046, 8.304, 7.116], [3.22, 8.6, 8.846], [7.196, 5.212, 10.699], [7.682, 6.566, 9.927], [6.85, 6.189, 6.68], [1.73, 8.755, 9.474], [0.929, 5.877, 7.903], [10.278, 2.436, 5.877], [1.378, 9.862, 12.208], [7.044, 1.832, 7.232], [9.063, 4.822, 20.97], [3.022, 3.007, 22.632], [8.692, 0.132, 17.086], [1.773, 6.499, 24.218], [5.876, 4.754, 24.642], [7.057, 0.088, 15.978], [2.924, 10.208, 20.436], [0.626, 4.75, 24.645], [1.773, 3.002, 24.218], [4.173, 3.168, 18.873], [8.271, 3.001, 22.632], [6.74, 8.32, 20.816], [6.937, 1.229, 20.776], [9.685, 8.25, 23.114], [7.023, 3.002, 24.219], [2.48, 4.829, 15.714], [2.878, 2.795, 20.425], [0.628, 8.25, 24.639], [4.435, 8.254, 23.114], [5.55, 10.003, 22.829], [5.079, 1.746, 16.68], [5.234, 4.854, 18.958], [4.249, 1.27, 20.915], [0.628, 1.252, 24.641], [8.27, 6.505, 22.632], [7.913, 1.686, 18.353], [9.189, 6.488, 18.911], [5.406, 8.335, 19.149], [3.069, 4.755, 24.59], [8.033, 6.698, 20.577], [0.299, 6.498, 22.829], [1.1, 6.872, 19.846], [2.127, 9.195, 15.629], [1.618, 1.272, 21.047], [7.994, 9.987, 20.535], [6.764, 9.849, 18.838], [0.301, 3.002, 22.828], [3.019, 10.001, 22.631], [3.903, 8.288, 20.87], [9.686, 4.75, 23.115], [2.366, 2.126, 15.746], [0.79, 4.712, 17.714], [0.343, 1.036, 19.359], [5.352, 5.02, 16.968], [8.32, 1.255, 24.59], [1.772, 10.0, 24.216], [10.436, 8.154, 18.687], [9.438, 1.08, 20.996], [8.945, 8.501, 17.023], [9.686, 1.252, 23.114], [5.877, 1.252, 24.644], [7.021, 6.503, 24.217], [8.315, 2.814, 20.446], [3.07, 8.252, 24.589], [2.874, 6.38, 20.568], [3.07, 1.254, 24.584], [9.341, 8.242, 20.923], [8.317, 4.753, 24.587], [4.435, 4.753, 23.115], [4.3, 4.866, 20.942], [8.321, 8.252, 24.59], [8.27, 10.004, 22.633], [0.143, 4.999, 19.438], [5.549, 3.002, 22.83], [3.02, 6.502, 22.632], [5.878, 8.255, 24.641], [6.746, 3.71, 19.594], [0.297, 10.001, 22.828], [10.094, 3.0, 19.463], [4.438, 1.252, 23.113], [7.024, 10.002, 24.219], [5.549, 6.504, 22.827], [3.895, 6.576, 18.843], [7.368, 6.651, 16.775], [5.825, 1.46, 18.889], [5.13, 5.641, 12.546], [1.791, 4.535, 20.539], [10.468, 8.467, 15.196], [0.924, 7.561, 17.1], [9.394, 9.991, 18.989], [3.59, 2.991, 13.333], [1.731, 8.324, 12.742], [5.584, 7.895, 17.142], [3.308, 7.012, 16.378], [4.039, 3.616, 15.477], [6.189, 1.937, 14.314], [10.5, 1.204, 17.345], [9.763, 10.291, 15.339], [0.205, 3.358, 16.019], [6.577, 6.459, 19.15], [8.444, 1.422, 12.878], [2.868, 0.354, 16.648], [1.325, 9.567, 19.408], [4.558, 5.725, 14.409], [2.306, 1.488, 18.79]]}, "structure_after_r2SCAN": {"cell_angstrom": [10.5, 10.5, 30.0], "elements": "Si O Si O Si O Si Si O O O Si O Si O O O Si O O O O Si O Si O O O O Si O O O O O O Si Si Si Si Si O O O O O Si O O O O O O O O O Si O O O Si Si O O O Si O Si O O Si Si O O Hf Hf O O Hf O Hf O O O O Hf Hf O Hf O Hf O O Hf O O O O O Hf O Hf O O O O Hf O O O O Hf O O Hf O O Hf Hf O O Hf O Hf Hf O Hf O O O Hf O O O Hf O O O O O O Hf Hf O O Ce Ce Ce O Ce O O O O O Ac Ce O O O Ac O O Ce O O O", "tags": "01010000111111011111110110011001001011101000011110000010000101001101001012122112212112211222111221112121111122121111221112221212122122122212122211111111111111111111111", "positions_angstrom": [[3.743, 9.258, 7.453], [1.461, 2.919, 11.889], [0.996, 9.025, 6.612], [3.727, 1.808, 11.065], [5.669, 6.847, 7.619], [3.729, 0.395, 7.666], [1.188, 6.043, 6.292], [9.689, 3.949, 6.061], [10.47, 10.181, 12.667], [3.851, 9.708, 18.654], [7.149, 3.534, 12.744], [8.686, 1.466, 9.51], [1.443, 7.404, 10.284], [1.598, 4.305, 11.052], [6.398, 7.084, 9.044], [6.705, 7.226, 13.017], [8.042, 2.908, 15.225], [7.417, 2.333, 13.906], [0.344, 4.498, 10.035], [4.188, 10.167, 15.271], [8.768, 5.981, 15.703], [3.04, 4.191, 10.243], [3.985, 4.706, 6.414], [7.854, 9.581, 12.635], [2.825, 2.095, 12.413], [5.349, 4.508, 5.488], [6.988, 3.467, 7.321], [8.31, 2.909, 10.279], [2.37, 0.601, 12.886], [10.188, 5.199, 8.726], [9.614, 4.097, 7.688], [9.018, 0.456, 10.693], [8.946, 6.193, 9.011], [3.477, 3.138, 6.652], [1.626, 5.583, 12.078], [4.702, 2.614, 8.734], [5.384, 0.709, 15.464], [8.049, 7.972, 12.496], [4.23, 3.057, 10.191], [4.295, 1.884, 7.349], [7.208, 3.737, 11.124], [2.595, 9.152, 6.304], [4.532, 5.652, 7.664], [8.241, 4.316, 5.355], [0.747, 9.041, 8.222], [3.791, 6.91, 11.593], [2.194, 7.075, 11.697], [8.138, 7.826, 10.859], [9.376, 7.49, 13.234], [8.18, 1.117, 6.317], [0.695, 7.567, 5.945], [9.844, 1.242, 8.326], [0.072, 10.287, 6.123], [0.232, 5.026, 5.474], [1.652, 9.958, 10.595], [2.716, 5.594, 5.888], [6.854, 4.629, 6.17], [5.634, 1.477, 6.537], [7.288, 1.22, 8.728], [5.597, 3.696, 10.793], [9.772, 1.103, 6.675], [8.979, 0.179, 12.304], [5.046, 8.304, 7.116], [3.22, 8.6, 8.846], [7.385, 5.35, 10.908], [7.701, 6.624, 9.913], [6.85, 6.189, 6.68], [1.734, 8.78, 9.484], [0.929, 5.877, 7.903], [10.278, 2.436, 5.877], [1.489, 9.902, 12.228], [7.044, 1.832, 7.232], [8.842, 4.699, 20.912], [2.769, 2.869, 22.579], [8.483, 0.023, 17.037], [1.52, 6.361, 24.165], [5.623, 4.616, 24.589], [6.613, 0.193, 16.352], [2.712, 10.067, 20.369], [0.373, 4.612, 24.592], [1.52, 2.864, 24.165], [3.959, 3.04, 18.762], [8.018, 2.863, 22.58], [6.531, 8.191, 20.814], [6.679, 1.131, 20.688], [9.432, 8.111, 23.061], [6.77, 2.864, 24.166], [2.269, 5.207, 15.608], [2.7, 2.659, 20.357], [0.376, 8.112, 24.586], [4.182, 8.116, 23.061], [5.297, 9.865, 22.776], [4.655, 1.837, 16.455], [4.996, 4.733, 18.929], [4.026, 1.125, 20.842], [0.375, 1.114, 24.588], [8.017, 6.367, 22.579], [7.759, 1.603, 18.373], [8.936, 6.337, 18.828], [5.199, 8.203, 19.175], [2.816, 4.617, 24.538], [7.823, 6.571, 20.549], [0.046, 6.36, 22.776], [0.841, 6.722, 19.851], [1.634, 9.308, 15.507], [1.399, 1.171, 20.949], [7.75, 9.9, 20.503], [6.516, 9.732, 18.867], [0.048, 2.864, 22.775], [2.767, 9.863, 22.578], [3.69, 8.149, 20.843], [9.433, 4.612, 23.062], [2.006, 2.37, 15.602], [0.335, 4.56, 17.585], [0.107, 0.951, 19.3], [5.26, 4.907, 16.948], [8.067, 1.117, 24.537], [1.519, 9.862, 24.163], [10.21, 8.065, 18.746], [9.204, 0.954, 20.954], [8.67, 8.395, 17.104], [9.433, 1.114, 23.062], [5.625, 1.114, 24.591], [6.769, 6.365, 24.164], [8.057, 2.681, 20.381], [2.817, 8.114, 24.536], [2.643, 6.253, 20.498], [2.817, 1.116, 24.531], [9.126, 8.111, 20.849], [8.064, 4.615, 24.534], [4.182, 4.615, 23.062], [4.062, 4.723, 20.884], [8.068, 8.114, 24.538], [8.017, 9.866, 22.58], [-0.092, 4.845, 19.384], [5.296, 2.864, 22.777], [2.768, 6.364, 22.579], [5.626, 8.117, 24.588], [6.525, 3.595, 19.497], [0.044, 9.863, 22.776], [9.876, 2.868, 19.45], [4.185, 1.114, 23.06], [6.771, 9.864, 24.166], [5.296, 6.366, 22.774], [3.682, 6.487, 18.78], [7.266, 6.487, 16.88], [5.637, 1.305, 18.678], [5.277, 5.745, 12.638], [1.605, 4.395, 20.374], [10.089, 8.153, 15.28], [0.773, 7.601, 17.164], [9.167, 9.92, 18.951], [3.638, 3.086, 13.374], [1.869, 8.358, 12.686], [5.553, 7.781, 17.161], [3.253, 7.392, 16.271], [3.739, 3.815, 15.575], [6.031, 1.511, 14.158], [10.358, 1.051, 17.213], [9.278, 10.029, 15.247], [-0.136, 3.605, 15.632], [6.333, 6.314, 19.188], [8.532, 1.5, 13.085], [2.27, 0.503, 16.517], [1.067, 9.463, 19.44], [4.586, 5.893, 14.443], [2.1, 1.349, 18.706]]}, "run_times": ["melt and quench of 2 cells with the learned potential PET-MAD, 64 runs (167 atoms): 2,176 to 5,663 s each on 4 vCPUs (AMD EPYC, Intel Xeon).", "r²SCAN relaxation, 126 runs (167 atoms): 623 to 8,731 s each on 16 vCPUs (AMD EPYC, Intel Xeon).", "HSE06 single point, 4 runs (167 atoms): 1,169 to 1,828 s each on 16 vCPUs (AMD EPYC, Intel Xeon).", "r²SCAN relaxation, with no result as it passed its time limit: 21,604 s on 16 vCPUs (Intel Xeon)."]}